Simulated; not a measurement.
{"formula": "Ti2MnGa2", "space_group": "P4/mbm", "property": "magnetic ordering temperature, exchange couplings and magnons", "method": {"name": "r²SCAN linear response, with a classical Monte Carlo", "program": "The DFT code and UppASD 6.0.2"}, "notes": ["The spins are turned slightly, with all the electrons free to relax, and the energy is mapped on E = −Σ J e·e over pairs of unit vectors, so a positive J favours parallel spins.", "The Curie–Weiss temperature is much rougher than an ordering temperature, and can have the wrong sign where couplings compete.", "A coupling's neighbours are the number of such pairs that an atom of its first site has, on average.", "The remaining notes are on the crystal's structure and ground state.", "r²SCAN can give a metal moments that are too large, or that the real one lacks, and can choose the wrong order."], "caution": "Some of these results are doubtful; see the notes after them.", "structure": {"cell": {"a": 6.638, "c": 3.59}, "sites": [["Ti", "4g", 0.1675, 0.6675, 0], ["Mn", "2b", 0, 0, 0.5], ["Ga", "4h", 0.366, 0.866, 0.5]], "relaxed_in": "r²SCAN", "starting_structure": "a calculated one from the Alexandria database"}, "values": {"curie_temperature_K": 636, "mean_field_temperature_K": 830, "curie_weiss_temperature_K": 830, "model_keeps_the_order": true, "magnon_bandwidth_meV": 286, "mean_spins_by_hirshfeld_partitioning_μB": {"Mn": 3.41}, "chief_couplings": [{"pair": "Mn–Mn", "distance_Å": 3.59, "neighbours": 2, "J_meV": 45.2}, {"pair": "Mn–Mn", "distance_Å": 4.69, "neighbours": 4, "J_meV": -13.5}, {"pair": "Mn–Mn", "distance_Å": 5.91, "neighbours": 8, "J_meV": 18.3}, {"pair": "Mn–Mn", "distance_Å": 7.18, "neighbours": 2, "J_meV": 11.2}, {"pair": "Mn–Mn", "distance_Å": 8.58, "neighbours": 8, "J_meV": -3.2}, {"pair": "Mn–Mn", "distance_Å": 9.39, "neighbours": 4, "J_meV": 3.9}]}, "ground_state": {"method": "r²SCAN", "program": "dft", "energy_above_hull_meV_per_atom": 39, "magnetic_order": "ferrimagnetic"}, "notes_on_the_results": {"notes": ["In this calculation it is a metal. The moments on Ti (0.75 μB) and Ga (0.11 μB) count as induced, and not as spins. Induced moments are by Hirshfeld's partitioning. The spins of Mn are given the atoms' own moments, by Hirshfeld's partitioning, since the DFT code's figure for the moment that turns with each is much smaller, or of the other sign. The magnons depend on that choice, and are rough.", "All of one atom's couplings add up to: Mn +215 meV. The model fades them out between 12 and 24 Å, and each sum is of the faded ones, though the chief couplings are given whole.", "In the model this order is stable against every small turn, so no spiral, canting or other order lies lower.", "Couplings that oppose this order cancel 35% of those that favour it. The Monte Carlo's figure is sensitive to errors in that share.", "The magnons are from linear spin-wave theory without anisotropy, and the stiffness D of ħω = Dq² is 1290 meV Å², the geometric mean of three principal values that run from 1000 to 2100. That is an exchange stiffness A of 11 pJ/m. The stiffness is for the crystal's own net moment, which is 0.50 times the sum of the model's spins. With the two so far apart, neither stiffness is given as a value. The higher magnons would be broadened by the electrons' spin flips.", "The response is on a k-mesh of 686 points, with a smearing of 0.1 eV.", "A metal's distant couplings converge slowly. In our test on 142 metals of up to 16 atoms, by the force theorem, a k-mesh 1.5 times as fine, with the couplings faded out by 36 Å, changed the mean-field temperature by a median 1%. It changed those stiffnesses and magnon speeds that we would give as values by a median 3%, and one in ten by over 14%, and it reversed the order's stability against small turns in 9 of the metals."]}, "run_times": {"this_property": ["r²SCAN single point (10 atoms, 90 k-points, spin-polarised, light settings): 16 s on 4 vCPUs (Intel Xeon).", "r²SCAN single point with exchange couplings (10 atoms, 686 k-points, spin-polarised): 6.3 min on 8 vCPUs (Intel Xeon).", "UppASD, classical Heisenberg Monte Carlo temperature scan with the model's ground state and spin waves (2 spins and 740 couplings per cell, supercells of some thousands of spins): 5.4 min on 2 vCPUs (AMD EPYC).", "Together these used 62 vCPU-minutes."]}}